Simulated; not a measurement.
{"subject": "A step of wet etching: the Si–F bond of Si(OH)₂F–F, attacked in water by OH⁻, with 3 further water molecules", "context": "The molecule can be a dissolved product of etching. The etchant is met in TMAH, KOH and ammonia baths. Clusters and etchants are crossed systematically, so this needn't be a workable etch, and one step's rate isn't a film's etch rate.", "cluster_smiles": "O[Si:1](O)(F)[F:2]", "etchant_smiles": "[OH-:3]", "numbered_atoms": "1 is the centre, 2 leaves it, and 3 or an atom like it attacks. Protons on N, O, S and halogens are free to move, so the names are of the starting forms.", "total_charge": -1, "method": {"search": "A learned potential (OrbMol-v2), with a correction for the solvent that we fitted to DFT, searched at random for the complexes, intermediates and saddles, with protons passing directly or by way of the other molecules. It kept only paths on which the named etchant breaks the named bond, though a water may bind the centre too, and which leave the cluster's other bonds whole. So an attack by another of the molecules, on another bond or on a capping group may be faster. Most of that search ran on a quicker network that we taught to copy the potential, which then refined the lowest. All structures are closed shells, so no path by way of radicals, or of the solid's own electrons and holes, was searched.", "structures_and_vibrations": "B3LYP-D4 in PySCF, in a C-PCM continuum of water with SMD's radii (but at least 2 Å for metals), then converged the lowest candidates, followed each saddle downhill to both its ends by relaxations in short steps, and gave the vibrations, by differences of its forces. Its basis is def2-SVP on H to F, and def2-TZVP on heavier atoms without the main groups' f functions, with diffuse functions on N, chalcogens and halogens. Every structure, vibration and energy here is from DFT or beyond. ", "energies": "Final energies are single points by PySCF, in the def2-TZVPD basis with density fitting, in SMD's continuum of water at 25 °C, with SMD18's radii for Br and I and at least 2 Å for each metal. Elements past Kr have def2's scalar-relativistic core potentials, and there is no other relativity, no spin–orbit coupling and no counterpoise correction. The second continuum is C-PCM, with 1.2 times the van der Waals radii (1.32 Å for H, and at least 2.4 Å for metals) and no surface tensions. The values in a vacuum are on the same structures. There most ions with two or more negative charges don't bind their last electrons, which only the basis holds in. CCSD(T) is a composite estimate of its basis limit in a vacuum, with ωB97M-V's solvation energy added: Hartree–Fock in quadruple zeta, MP2's correlation extrapolated from triple and quadruple zeta (both by PySCF), and Psi4's DLPNO-CCSD(T) less its local MP2 in triple zeta, with its normal cut-offs, but for a tight one on pairs and looser ones on triples. The bases are jun-cc-pV(n+d)Z for H, B to F and Al to Cl, cc-pwCVnZ for the d block, and aug-cc-pwCVnZ less its highest diffuse shell for the heavier p block, with core potentials from Cu on. The d block's outer cores and the heavier p block's d shells are correlated, and other cores are frozen. On 14 small reactions of ours, the local approximation was 0.014 eV (0.6% of their mean size) from canonical CCSD(T) on average, and at most 0.04 eV (3%), and bound every complex a little too weakly.", "charges_and_bond_orders": "Charges, Wiberg's bond orders (both in intrinsic atomic orbitals) and frontier levels are ωB97M-V's in SMD. Atoms are numbered by their lines in that point's own structure, and angles are in degrees.", "free_energies": "A free energy adds to each method's energy the zero-point and thermal terms of a rigid rotor and harmonic oscillator, with Grimme's free-rotor entropy for soft modes, at 1 mol/L. Each state is the lowest arrangement that was found for it, with no symmetry number or entropy of conformers, so values are for one bond. Changes of conformer and of hydrogen bonds, the moves of protons away from an intermediate's centre or within the reactants' and products' complexes, and a metal's uptake of water are all taken to be fast.", "barriers_and_rates": "The barrier is the largest rise in free energy along the path, from the separate reactants, their complex, or any intermediate that is reached before that rise's top. B3LYP-D4, with estimated thermal terms, judges which minima off the path are so reached. But where such a minimum seemed deep enough to raise the barrier, and its way in lay within about 30 kJ/mol of that top, ωB97M-V at 25 °C settles it for all methods. Every method's barrier is along the path that is lowest by ωB97M-V, which needn't be its own lowest. Rates are Eyring's, with no tunnelling or recrossing. The continuum is that of pure water at 25 °C at every temperature, which is a rough stand-in for a hot or concentrated bath, and its own entropy is counted in the energy. Bringing molecules together costs a gas's entropy here, so a barrier from the separate reactants probably grows too fast with temperature, by roughly 15 kJ/mol in 100 K, and these rates give no reliable activation energy."}, "known_errors": "These calculations missed their check against measurements, in every method. On 31 measured rates of molecules in water, ωB97M-V's barriers are 13 kJ/mol (17%) off on average, which is over a hundredfold in rate. It orders 49 of 53 clearly different pairs of molecules' rates rightly, but its differences are about as far off as the measured ones are large. Against 19 etch rates of Si, Ge and their compounds, each taken as one site's barrier, it's 27 kJ/mol (30%) off, and orders only 16 of 21 clear pairs rightly, so it doesn't predict selectivities. Its 22 activation energies are 30 kJ/mol (51%) too low on average. No molecule tested an oxidation, fluoride's attack on Si, or any bond of Si or Ge but Si–O, and nothing tested HfO₂, ZrO₂, a low-k film or any III–V compound but AlN. Water's own path also runs in such a bath, so a barrier above water's doesn't mean that this etchant slows the step. In our own tests, three new searches in place of the one, with an earlier and less thorough way of following them up, moved 102 barriers by 4 kJ/mol (6%) on average, 13 of them by over 10, and by at most 26. Converging and vibrating the structures again in a triple-zeta basis on every atom moved 21 smaller cases' barriers by 1.2 kJ/mol (1.4%) on average, and by at most 4. The forces leave out the grid's response. Adding it, on a finer grid, moved 34 structures' free energies by 0.3 kJ/mol on average (0.4% of a typical barrier), and by at most 3.", "separate_reactants": {"about": "The zero of every level is the cluster alone at 1 mol/L, and the etchant together with its waters at 1 mol/L, each in the continuum.", "cluster": {"centre": "Si2", "centre's_charge": 2.09, "centre's_neighbours": [{"atoms": "Si2–F5", "group": "F, which leaves", "length_ang": 1.599, "bond_order": 0.64, "charge": -0.58, "hydrogen_bonds_accepted": 0}, {"atoms": "Si2–O1", "group": "OH", "length_ang": 1.606, "bond_order": 0.8, "charge": -0.91, "hydrogen_bonds_accepted": 0, "angle_from_the_leaving_atom": 112}, {"atoms": "Si2–O3", "group": "OH", "length_ang": 1.606, "bond_order": 0.8, "charge": -0.91, "hydrogen_bonds_accepted": 0, "angle_from_the_leaving_atom": 112}, {"atoms": "Si2–F4", "group": "F", "length_ang": 1.599, "bond_order": 0.64, "charge": -0.58, "hydrogen_bonds_accepted": 0, "angle_from_the_leaving_atom": 104}], "highest_filled_eV": -12.436, "lowest_empty_eV": 0.574}, "etchant_with_its_waters": {"molecules": "OH⁻ + 3 H₂O", "highest_filled_eV": -9.85}}, "mechanism": "associative: the centre takes a new group, and the bond breaks afterwards", "lowest_path_found": [{"point": "the reactants' complex", "molecules": "SiHO₂F₂⁻ + 4 H₂O", "free_energy_at_25_C_kJ_per_mol": {"ωB97M-V": -36.0, "PBE0-D3(BJ)": -37.9, "r²SCAN-D4": -39.9, "LC-ωPBE-D3(BJ)": -31.1, "CCSD(T)": -34.9, "ωB97M-V in C-PCM": -42.0}, "energy_without_thermal_terms_by_ωB97M-V_kJ_per_mol": -111.8, "centre": "Si2", "centre's_charge": 1.98, "centre's_neighbours": [{"atoms": "Si2–F5", "group": "F, which leaves", "length_ang": 1.623, "bond_order": 0.6, "charge": -0.6, "hydrogen_bonds_accepted": 0}, {"atoms": "Si2–O1", "group": "OH", "length_ang": 1.628, "bond_order": 0.77, "charge": -0.96, "hydrogen_bonds_accepted": 0, "angle_from_the_leaving_atom": 104}, {"atoms": "Si2–O3", "group": "O", "length_ang": 1.567, "bond_order": 1.02, "charge": -1.1, "hydrogen_bonds_accepted": 2, "angle_from_the_leaving_atom": 114}, {"atoms": "Si2–F4", "group": "F", "length_ang": 1.627, "bond_order": 0.59, "charge": -0.61, "hydrogen_bonds_accepted": 0, "angle_from_the_leaving_atom": 101}], "imaginary_modes_counted_as_real_per_cm": ["15i"]}, {"point": "saddle 1", "what": "Between the two ends of its descents, Si2–O8 forms and H16 moves from O8 to O7.", "unstable_mode_per_cm": "114i", "that_mode_mostly_changes": ["Si2–O8"], "free_energy_at_25_C_kJ_per_mol": {"ωB97M-V": 18.1, "PBE0-D3(BJ)": 18.7, "r²SCAN-D4": 9.4, "LC-ωPBE-D3(BJ)": 24.5, "CCSD(T)": 23.6, "ωB97M-V in C-PCM": 9.4}, "energy_without_thermal_terms_by_ωB97M-V_kJ_per_mol": -59.0, "centre": "Si2", "centre's_charge": 1.99, "centre's_neighbours": [{"atoms": "Si2–F5", "group": "F, which leaves", "length_ang": 1.647, "bond_order": 0.56, "charge": -0.63, "hydrogen_bonds_accepted": 0}, {"atoms": "Si2–O1", "group": "OH", "length_ang": 1.619, "bond_order": 0.79, "charge": -0.94, "hydrogen_bonds_accepted": 0, "angle_from_the_leaving_atom": 98}, {"atoms": "Si2–O3", "group": "OH", "length_ang": 1.62, "bond_order": 0.79, "charge": -0.94, "hydrogen_bonds_accepted": 0, "angle_from_the_leaving_atom": 98}, {"atoms": "Si2–F4", "group": "F", "length_ang": 1.622, "bond_order": 0.6, "charge": -0.6, "hydrogen_bonds_accepted": 0, "angle_from_the_leaving_atom": 95}, {"atoms": "Si2–O8", "group": "OH₂", "length_ang": 2.296, "bond_order": 0.22, "charge": -0.78, "hydrogen_bonds_accepted": 0, "angle_from_the_leaving_atom": 172}], "other_changing_bonds": [{"atoms": "O7–H16", "length_ang": 1.541, "bond_order": 0.2}, {"atoms": "O8–H16", "length_ang": 1.029, "bond_order": 0.66}]}, {"point": "intermediate 1", "what": "an adduct", "molecules": "SiH₃O₃F₂⁻ + 3 H₂O", "free_energy_at_25_C_kJ_per_mol": {"ωB97M-V": -57.9, "PBE0-D3(BJ)": -49.7, "r²SCAN-D4": -53.6, "LC-ωPBE-D3(BJ)": -52.1, "CCSD(T)": -56.3, "ωB97M-V in C-PCM": -60.6}, "energy_without_thermal_terms_by_ωB97M-V_kJ_per_mol": -139.2, "centre": "Si2", "centre's_charge": 1.95, "centre's_neighbours": [{"atoms": "Si2–F5", "group": "F, which leaves", "length_ang": 1.738, "bond_order": 0.48, "charge": -0.67, "hydrogen_bonds_accepted": 0}, {"atoms": "Si2–O1", "group": "OH", "length_ang": 1.682, "bond_order": 0.68, "charge": -0.89, "hydrogen_bonds_accepted": 1, "angle_from_the_leaving_atom": 91}, {"atoms": "Si2–O3", "group": "OH", "length_ang": 1.685, "bond_order": 0.67, "charge": -0.89, "hydrogen_bonds_accepted": 1, "angle_from_the_leaving_atom": 90}, {"atoms": "Si2–F4", "group": "F", "length_ang": 1.709, "bond_order": 0.47, "charge": -0.63, "hydrogen_bonds_accepted": 1, "angle_from_the_leaving_atom": 180}, {"atoms": "Si2–O6", "group": "OH", "length_ang": 1.673, "bond_order": 0.71, "charge": -0.93, "hydrogen_bonds_accepted": 0, "angle_from_the_leaving_atom": 91}]}, {"point": "saddle 2", "what": "Between the two ends of its descents, Si2–F5 breaks.", "unstable_mode_per_cm": "178i", "that_mode_mostly_changes": ["Si2–F5"], "free_energy_at_25_C_kJ_per_mol": {"ωB97M-V": -37.3, "PBE0-D3(BJ)": -28.0, "r²SCAN-D4": -35.5, "LC-ωPBE-D3(BJ)": -30.2, "CCSD(T)": -31.9, "ωB97M-V in C-PCM": -38.9}, "energy_without_thermal_terms_by_ωB97M-V_kJ_per_mol": -112.5, "centre": "Si2", "centre's_charge": 1.95, "centre's_neighbours": [{"atoms": "Si2–F5", "group": "F, which leaves", "length_ang": 2.188, "bond_order": 0.22, "charge": -0.64, "hydrogen_bonds_accepted": 3}, {"atoms": "Si2–O1", "group": "OH", "length_ang": 1.644, "bond_order": 0.75, "charge": -0.93, "hydrogen_bonds_accepted": 0, "angle_from_the_leaving_atom": 85}, {"atoms": "Si2–O3", "group": "OH", "length_ang": 1.644, "bond_order": 0.75, "charge": -0.93, "hydrogen_bonds_accepted": 0, "angle_from_the_leaving_atom": 85}, {"atoms": "Si2–F4", "group": "F", "length_ang": 1.654, "bond_order": 0.54, "charge": -0.64, "hydrogen_bonds_accepted": 0, "angle_from_the_leaving_atom": 180}, {"atoms": "Si2–O6", "group": "OH", "length_ang": 1.644, "bond_order": 0.75, "charge": -0.93, "hydrogen_bonds_accepted": 0, "angle_from_the_leaving_atom": 85}]}, {"point": "the products' complex", "molecules": "SiH₃O₃F + F⁻ + 3 H₂O", "free_energy_at_25_C_kJ_per_mol": {"ωB97M-V": -51.6, "PBE0-D3(BJ)": -55.0, "r²SCAN-D4": -56.6, "LC-ωPBE-D3(BJ)": -51.4, "CCSD(T)": -46.6, "ωB97M-V in C-PCM": -58.9}, "energy_without_thermal_terms_by_ωB97M-V_kJ_per_mol": -126.0, "centre": "Si2", "centre's_charge": 1.98, "centre's_neighbours": [{"atoms": "Si2–F5", "group": "F, which leaves", "length_ang": 3.566, "bond_order": 0, "charge": -0.69, "hydrogen_bonds_accepted": 3}, {"atoms": "Si2–O1", "group": "OH", "length_ang": 1.617, "bond_order": 0.8, "charge": -0.97, "hydrogen_bonds_accepted": 0}, {"atoms": "Si2–O3", "group": "OH", "length_ang": 1.624, "bond_order": 0.78, "charge": -0.95, "hydrogen_bonds_accepted": 0}, {"atoms": "Si2–F4", "group": "F", "length_ang": 1.618, "bond_order": 0.6, "charge": -0.6, "hydrogen_bonds_accepted": 0}, {"atoms": "Si2–O8", "group": "OH", "length_ang": 1.625, "bond_order": 0.78, "charge": -0.95, "hydrogen_bonds_accepted": 0}]}], "barrier": {"at_25_C_kJ_per_mol": {"ωB97M-V": 54.1, "PBE0-D3(BJ)": 56.5, "r²SCAN-D4": 49.3, "LC-ωPBE-D3(BJ)": 55.5, "CCSD(T)": 58.5, "ωB97M-V in C-PCM": 51.4}, "range_over_the_methods_kJ_per_mol": 9.2, "that_range_as_percent_of_ωB97M-V's_barrier": 17, "by_ωB97M-V_it_runs": "from the reactants' complex to saddle 1", "its_parts_by_ωB97M-V_kJ_per_mol": {"energy_in_a_vacuum": 59.2, "the_continuum": -6.4, "zero_point_energy": -5.0, "thermal_enthalpy": -4.7, "minus_T_times_entropy": 11.0}, "the_same_rise_by_the_structures'_B3LYP-D4_kJ_per_mol": 60.6}, "rates": [{"celsius": 25, "barrier_by_ωB97M-V_kJ_per_mol": 54.1, "log10_of_the_rate_per_second_with_1_mol_per_L_of_etchant": {"ωB97M-V": 3.3, "PBE0-D3(BJ)": 2.9, "r²SCAN-D4": 4.2, "LC-ωPBE-D3(BJ)": 3.1, "CCSD(T)": 2.5, "ωB97M-V in C-PCM": 3.8}, "log10_of_the_dilute_rate_constant_from_the_separate_reactants_by_ωB97M-V_L_per_mol_s": 9.6}, {"celsius": 80, "barrier_by_ωB97M-V_kJ_per_mol": 55.6, "log10_of_the_rate_per_second_with_1_mol_per_L_of_etchant": {"ωB97M-V": 4.6, "PBE0-D3(BJ)": 4.3, "r²SCAN-D4": 5.3, "LC-ωPBE-D3(BJ)": 4.4, "CCSD(T)": 4.0, "ωB97M-V in C-PCM": 5.0}}], "another_path": {"mechanism": "associative: the centre takes a new group, and the bond breaks afterwards", "points": ["the reactants' complex", {"point": "saddle 3", "what": "Between the two ends of its descents, Si2–O6 forms and H10 moves from O7 to O1.", "unstable_mode_per_cm": "782i", "that_mode_mostly_changes": ["O7–H10", "O1–H10"], "free_energy_at_25_C_kJ_per_mol": {"ωB97M-V": 19.7, "PBE0-D3(BJ)": 21.4, "r²SCAN-D4": 11.3, "LC-ωPBE-D3(BJ)": 24.4, "CCSD(T)": 27.8, "ωB97M-V in C-PCM": 14.9}, "energy_without_thermal_terms_by_ωB97M-V_kJ_per_mol": -53.7, "note": "By ωB97M-V, with the thermal terms, it lies under a neighbouring minimum, and so is no barrier from that side.", "centre": "Si2", "centre's_charge": 1.94, "centre's_neighbours": [{"atoms": "Si2–F5", "group": "F, which leaves", "length_ang": 1.643, "bond_order": 0.57, "charge": -0.61, "hydrogen_bonds_accepted": 0}, {"atoms": "Si2–O1", "group": "OH", "length_ang": 1.6, "bond_order": 0.9, "charge": -1.06, "hydrogen_bonds_accepted": 0, "angle_from_the_leaving_atom": 118}, {"atoms": "Si2–O3", "group": "OH", "length_ang": 1.668, "bond_order": 0.7, "charge": -0.93, "hydrogen_bonds_accepted": 0, "angle_from_the_leaving_atom": 117}, {"atoms": "Si2–F4", "group": "F", "length_ang": 1.695, "bond_order": 0.52, "charge": -0.65, "hydrogen_bonds_accepted": 0, "angle_from_the_leaving_atom": 91}, {"atoms": "Si2–O6", "group": "OH₂", "length_ang": 2.021, "bond_order": 0.32, "charge": -0.73, "hydrogen_bonds_accepted": 0, "angle_from_the_leaving_atom": 82}], "other_changing_bonds": [{"atoms": "O1–H10", "length_ang": 1.208, "bond_order": 0.42}, {"atoms": "O7–H10", "length_ang": 1.212, "bond_order": 0.43}]}, {"point": "intermediate 2", "what": "an adduct", "molecules": "SiH₄O₃F₂ + OH⁻ + 2 H₂O", "free_energy_at_25_C_kJ_per_mol": {"ωB97M-V": 20.9, "PBE0-D3(BJ)": 21.7, "r²SCAN-D4": 12.2, "LC-ωPBE-D3(BJ)": 24.6, "CCSD(T)": 27.4, "ωB97M-V in C-PCM": 13.7}, "energy_without_thermal_terms_by_ωB97M-V_kJ_per_mol": -61.3, "centre": "Si2", "centre's_charge": 1.96, "centre's_neighbours": [{"atoms": "Si2–F5", "group": "F, which leaves", "length_ang": 1.69, "bond_order": 0.52, "charge": -0.65, "hydrogen_bonds_accepted": 0}, {"atoms": "Si2–O1", "group": "OH", "length_ang": 1.664, "bond_order": 0.71, "charge": -0.93, "hydrogen_bonds_accepted": 0, "angle_from_the_leaving_atom": 93}, {"atoms": "Si2–O3", "group": "OH", "length_ang": 1.632, "bond_order": 0.79, "charge": -0.97, "hydrogen_bonds_accepted": 0, "angle_from_the_leaving_atom": 94}, {"atoms": "Si2–F4", "group": "F", "length_ang": 1.641, "bond_order": 0.58, "charge": -0.61, "hydrogen_bonds_accepted": 0, "angle_from_the_leaving_atom": 91}, {"atoms": "Si2–O8", "group": "OH₂", "length_ang": 1.919, "bond_order": 0.38, "charge": -0.73, "hydrogen_bonds_accepted": 0, "angle_from_the_leaving_atom": 173}]}, {"point": "saddle 4", "what": "Between the two ends of its descents, H14 moves from O7 to O6 and H16 moves from O8 to O7.", "unstable_mode_per_cm": "954i", "that_mode_mostly_changes": ["O6–H14", "O7–H14"], "free_energy_at_25_C_kJ_per_mol": {"ωB97M-V": 17.4, "PBE0-D3(BJ)": 15.5, "r²SCAN-D4": 3.8, "LC-ωPBE-D3(BJ)": 18.8, "CCSD(T)": 25.3, "ωB97M-V in C-PCM": 10.4}, "energy_without_thermal_terms_by_ωB97M-V_kJ_per_mol": -55.0, "note": "By ωB97M-V, with the thermal terms, it lies under a neighbouring minimum, and so is no barrier from that side.", "centre": "Si2", "centre's_charge": 1.96, "centre's_neighbours": [{"atoms": "Si2–F5", "group": "F, which leaves", "length_ang": 1.695, "bond_order": 0.52, "charge": -0.65, "hydrogen_bonds_accepted": 0}, {"atoms": "Si2–O1", "group": "OH", "length_ang": 1.665, "bond_order": 0.71, "charge": -0.93, "hydrogen_bonds_accepted": 0, "angle_from_the_leaving_atom": 93}, {"atoms": "Si2–O3", "group": "OH", "length_ang": 1.644, "bond_order": 0.76, "charge": -0.95, "hydrogen_bonds_accepted": 0, "angle_from_the_leaving_atom": 92}, {"atoms": "Si2–F4", "group": "F", "length_ang": 1.643, "bond_order": 0.58, "charge": -0.61, "hydrogen_bonds_accepted": 0, "angle_from_the_leaving_atom": 90}, {"atoms": "Si2–O8", "group": "OH₂", "length_ang": 1.874, "bond_order": 0.42, "charge": -0.75, "hydrogen_bonds_accepted": 0, "angle_from_the_leaving_atom": 174}], "other_changing_bonds": [{"atoms": "O6–H14", "length_ang": 1.23, "bond_order": 0.42}, {"atoms": "O7–H14", "length_ang": 1.198, "bond_order": 0.45}, {"atoms": "O7–H16", "length_ang": 1.451, "bond_order": 0.25}, {"atoms": "O8–H16", "length_ang": 1.062, "bond_order": 0.59}]}, "intermediate 1", "saddle 2", "the products' complex"], "barrier_at_25_C_kJ_per_mol": {"ωB97M-V": 56.9, "PBE0-D3(BJ)": 59.6, "r²SCAN-D4": 52.1, "LC-ωPBE-D3(BJ)": 55.7, "CCSD(T)": 62.6, "ωB97M-V in C-PCM": 56.9}}, "net_reaction": {"about": "That bond's reaction with the neutral reagent, between separate molecules in the continuum with no explicit water, each at 1 mol/L but for water, which is pure. Against eight measured equilibria, ωB97M-V's net reactions are 28 kJ/mol (109%) too favourable for the four in which HF replaces a borate's OH, and 6 (47%) off on average for the rest. Against the NBS tables (Wagman et al., J. Phys. Chem. Ref. Data 11, Suppl. 2, 1982), ωB97M-V in SMD hydrates a lone HF 14 kJ/mol (43%) too weakly, and a water 4 kJ/mol (16%) too strongly, which by itself makes the side with HF too high.", "smiles": "O + O[Si](O)(F)F >> F + O[Si](O)(O)F", "free_energy_at_25_C_kJ_per_mol": {"ωB97M-V": 28.8, "PBE0-D3(BJ)": 27.6, "r²SCAN-D4": 31.4, "LC-ωPBE-D3(BJ)": 27.3, "CCSD(T)": 30.2, "ωB97M-V in C-PCM": 26.2}, "energy_without_thermal_terms_by_ωB97M-V_kJ_per_mol": 37.9}, "starts_in_the_search": 10446, "series": ["Si–F, with OH or F on the centre, in which what changes is the number of F groups on the centre", "Si(OH)₂F–F with each etchant"], "structures_ang": {"the separate cluster": ["O 0.055 1.149 -0.983", "Si -0.096 0.006 0.135", "O 0.892 -1.186 -0.295", "F 0.244 0.556 1.598", "F -1.608 -0.497 0.266", "H -0.466 1.967 -0.954", "H 0.980 -1.995 0.233"], "the reactants' complex": ["O 1.075 -1.451 -1.290", "Si 0.834 -1.833 0.274", "O 0.763 -0.663 1.315", "F -0.494 -2.771 0.330", "F 1.986 -2.927 0.603", "O 0.444 1.086 -1.847", "O -1.606 0.489 1.611", "O -2.191 0.929 -1.015", "O 1.598 1.756 0.589", "H 0.848 -0.514 -1.562", "H -0.516 1.081 -1.611", "H 0.886 1.471 -1.053", "H -2.194 -0.140 2.055", "H -0.720 0.024 1.547", "H -2.043 0.734 -0.053", "H -2.585 0.121 -1.377", "H 2.566 1.769 0.577", "H 1.350 0.838 0.906"], "saddle 1": ["O 0.080 1.303 1.740", "Si 1.476 1.111 0.942", "O 2.044 -0.335 0.483", "F 2.017 2.382 0.090", "F 2.491 1.355 2.216", "O 0.818 -2.092 -1.103", "O -1.483 -0.932 -1.026", "O 0.149 1.046 -0.930", "O -2.338 0.524 0.927", "H -0.809 1.039 1.368", "H 1.561 -0.939 -0.150", "H 0.778 -2.939 -0.636", "H -0.137 -1.731 -1.108", "H -2.024 -0.951 -1.829", "H 0.698 1.037 -1.729", "H -0.511 0.264 -1.036", "H -2.102 -0.104 0.158", "H -2.708 -0.039 1.622"], "intermediate 1": ["O 0.661 0.970 -1.563", "Si 0.617 -0.681 -1.244", "O 0.895 -1.231 0.324", "F -1.047 -0.542 -0.877", "F 2.311 -0.818 -1.607", "O 0.231 -1.767 -2.458", "O -0.543 2.823 0.166", "O -2.209 0.790 1.250", "O -0.189 -0.439 2.712", "H 1.539 1.283 -1.823", "H 1.825 -1.445 0.488", "H 1.006 -2.098 -2.933", "H -0.098 2.209 -0.459", "H -1.177 2.238 0.633", "H -1.963 0.305 0.437", "H -1.592 0.406 1.913", "H -0.469 -1.241 3.179", "H 0.201 -0.762 1.862"], "saddle 2": ["O 1.855 1.100 0.415", "Si 0.675 0.615 1.453", "O 0.640 -0.953 1.945", "F 1.414 1.193 2.815", "F -0.305 -0.147 -0.349", "O -0.680 1.533 1.611", "O 1.328 0.438 -2.315", "O -0.560 -2.725 0.056", "O -2.597 1.118 -0.468", "H 1.756 0.902 -0.538", "H 0.256 -1.627 1.348", "H -1.382 1.458 0.935", "H 0.593 0.090 -1.756", "H 0.097 -3.225 -0.452", "H 1.826 -0.346 -2.593", "H -0.545 -1.816 -0.329", "H -2.566 1.829 -1.125", "H -1.802 0.564 -0.652"], "the products' complex": ["O -0.588 1.552 0.852", "Si 0.542 1.755 -0.286", "O -0.029 1.800 -1.805", "F 1.128 3.249 -0.081", "F -0.832 -0.731 1.869", "O -1.354 -0.410 -2.493", "O 1.749 -0.890 1.991", "O 1.771 0.701 -0.156", "O -1.047 -2.059 -0.357", "H -0.719 0.641 1.280", "H -0.537 0.995 -2.110", "H -2.305 -0.248 -2.586", "H 2.065 -0.482 2.811", "H 0.752 -0.889 2.059", "H 1.850 0.144 0.669", "H -0.963 -1.568 0.509", "H -0.213 -2.542 -0.454", "H -1.269 -1.018 -1.710"], "saddle 3": ["O -0.582 -1.274 -0.794", "Si -0.793 -1.497 0.776", "O 0.435 -1.924 1.822", "F -1.425 -3.069 0.706", "F -2.178 -0.929 1.452", "O -0.144 0.364 1.223", "O 0.328 0.697 -1.863", "O -1.361 2.125 -0.425", "O 2.207 0.868 -0.018", "H -0.128 -0.298 -1.341", "H 0.495 -2.880 1.962", "H 0.792 0.511 0.916", "H 0.381 0.558 -2.819", "H -0.756 1.722 -1.115", "H -0.665 1.062 0.741", "H -1.057 3.039 -0.314", "H 1.643 0.813 -0.845", "H 2.808 0.110 -0.064"], "intermediate 2": ["O -0.755 0.915 2.459", "Si 0.558 0.995 1.442", "O 1.333 -0.330 0.887", "F 0.966 2.434 0.768", "F 1.652 1.245 2.706", "O 0.498 -1.635 -1.184", "O -1.830 -1.457 -0.130", "O -0.761 0.943 0.050", "O 0.314 0.643 -2.342", "H -0.517 0.930 3.398", "H 1.012 -0.856 0.071", "H 0.996 -2.425 -1.436", "H -0.952 -1.687 -0.604", "H -2.523 -1.536 -0.802", "H -0.362 0.986 -0.874", "H -1.304 0.094 0.041", "H 1.187 1.053 -2.433", "H 0.488 -0.312 -2.018"], "saddle 4": ["O -1.018 1.002 2.290", "Si 0.436 1.005 1.478", "O 1.230 -0.377 1.073", "F 1.055 2.414 0.902", "F 1.333 1.186 2.905", "O 0.474 -1.699 -1.136", "O -1.802 -1.143 -0.553", "O -0.611 1.003 -0.076", "O 0.921 0.649 -2.255", "H -0.922 1.009 3.253", "H 0.978 -0.886 0.253", "H 0.692 -2.627 -1.299", "H -2.064 -1.605 0.257", "H -0.715 -1.544 -0.856", "H -0.070 1.050 -0.912", "H -1.209 0.136 -0.211", "H 0.833 -0.318 -2.010", "H 0.460 0.746 -3.102"]}, "run_times": ["search by a learned potential (OrbMol-v2) plus a model of solvation, 2 runs (11 to 18 atoms): 298 to 1,174 s each on 16 vCPUs (AMD EPYC).", "convergence of saddles, with the descents to their ends, by B3LYP-D4 in C-PCM water, in PySCF, 4 runs (18 atoms): 279 to 308 s each on 8 vCPUs (AMD EPYC, Intel Xeon).", "relaxation of the lowest candidates by B3LYP-D4 in C-PCM water, in PySCF, 4 runs (18 atoms): 175 to 298 s each on 8 vCPUs (AMD EPYC).", "vibrations by B3LYP-D4 in C-PCM water, in PySCF, 8 runs (18 atoms): 198 to 308 s each on 16 vCPUs (AMD EPYC, Intel Xeon).", "search by a learned potential (OrbMol-v2) plus a model of solvation, 4 runs (2 to 8 atoms): 10 to 142 s each on 4 vCPUs (AMD EPYC).", "relaxation of the lowest candidates by B3LYP-D4 in C-PCM water, in PySCF, 5 runs (2 to 11 atoms): 12 to 108 s each on 4 vCPUs (AMD EPYC).", "vibrations by B3LYP-D4 in C-PCM water, in PySCF, 5 runs (2 to 11 atoms): 7 to 101 s each on 4 vCPUs (AMD EPYC).", "def2-TZVPD single points in PySCF, in four functionals in SMD water, and in ωB97M-V also in C-PCM and a vacuum, 13 runs (2 to 18 atoms): 11 to 381 s each on 4 vCPUs (AMD EPYC, Intel Xeon)."]}